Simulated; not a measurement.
{"formula": "Mg3Pd2In2", "space_group": "R-3m", "property": "electric field gradients and quadrupole couplings", "method": {"name": "r²SCAN", "program": "our DFT code", "known_error": "In our tests on 74 crystals, 83 quadrupole couplings of various elements lay typically 10% from the measured ones, and within 25% four times in five, though small ones can be far off."}, "notes": ["The gradients are for atoms at rest. Vzz is the tensor's principal value of largest size. A coupling is the size of eQVzz/h, for the isotope's tabulated quadrupole moment Q (Stone, IAEA, INDC(NDS)-0833, 2021). A site's number counts its element's sites in the structure's order.", "Spin–orbit coupling is left out, which can move the gradients at and beside In. In our tests it moved some heavy elements' by next to nothing, and Bi's in Bi₂Se₃ by over half.", "The gradient at Pd is what is left of large parts that cancel. In our repeats of gradients over 0.3 × 10²¹ V/m² that passed our other checks, our DFT code's and VASP's sizes differed by over a quarter at 3 of 36 sites of Pd and 12 of 55 of Pt."], "caution": "Some of these results are doubtful; see the notes after them.", "structure": {"cell": {"a": 4.657, "c": 21.451}, "sites": [["Mg", "3a", 0, 0, 0], ["Mg", "6c", 0, 0, 0.1361], ["Pd", "6c", 0, 0, 0.2622], ["In", "6c", 0, 0, 0.4009]], "relaxed_in": "r²SCAN", "starting_structure": "a calculated one from the Alexandria database"}, "values": {"sites": {"Mg1": {"Vzz_1e21_V_per_m2": 0.28, "asymmetry": 0.04, "isotope": "25Mg", "quadrupole_coupling_size_MHz": 1.32, "highest_NQR_line_MHz": 0.397}, "Mg2": {"Vzz_1e21_V_per_m2": -0.88, "asymmetry": 0.01, "isotope": "25Mg", "quadrupole_coupling_size_MHz": 4.25, "highest_NQR_line_MHz": 1.27}, "Pd": {"Vzz_1e21_V_per_m2": 3.85, "asymmetry": 0.0, "isotope": "105Pd", "quadrupole_coupling_size_MHz": 61.5, "highest_NQR_line_MHz": 18.4}, "In": {"Vzz_1e21_V_per_m2": 14.6, "asymmetry": 0.0, "Vzz_axis": "along c (towards a neighbouring Pd)", "isotope": "115In", "quadrupole_coupling_size_MHz": 272, "highest_NQR_line_MHz": 45.4}}}, "ground_state": {"method": "r²SCAN", "program": "our DFT code", "energy_above_hull_meV_per_atom": 0, "magnetic_order": "none"}, "notes_on_the_results": {"notes": ["By Löwdin's projections, In's p orbital along the axis of Vzz holds 0.87 electrons, and the two across it 1.04 each on average. These counts move charge from anions to cations, so they compare only between sites with like neighbours, and to about 0.03 electron. In our tests an imbalance of under 0.2 electron followed the gradient poorly.", "At Mg1, Mg2 and Pd, a coarser mesh of k-points may change the gradient by up to a quarter, or by 0.04 × 10²¹ V/m² where it is small.", "The remaining notes are on the crystal's structure and ground state.", "The crystal's relaxation began in space group C2/m with 7 atoms in the primitive cell, and ended within 0.03 Å of the higher symmetry of space group R-3m."]}, "run_times": {"this_property": ["Our DFT code, r²SCAN single point with electric field gradients, 2 runs (7 atoms): 9 s (1,372 k-points) and 19 s (2,916 k-points) on 16 vCPUs (AMD EPYC).", "Our DFT code, r²SCAN single point (7 atoms, 726 k-points): 12 s on 16 vCPUs (AMD EPYC).", "Together these used 11 vCPU-minutes."]}}